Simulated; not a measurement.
{"formula": "C16H11NO3", "space_group": "P-1", "property": "band gap", "method": {"name": "HSE06, without phonons or spin–orbit coupling, but for the values that name the coupling", "program": "dft", "known_error": ""}, "notes": ["Coordinates of k are in the reciprocal axes of the conventional cell."], "values": {"band_gap_eV": 1.43, "gap_type": "direct", "valence_top_at": "zone-boundary point k = (0, 0, 0.5)", "conduction_bottom_at": "zone-boundary point k = (0, 0, 0.5)", "least_direct_gap_eV": 1.43, "band_gap_with_spin_orbit_eV": 1.43}, "structure": {"cell": {"a": 3.646, "b": 12.265, "c": 14.151, "alpha": 112.41, "beta": 92.71, "gamma": 94.89}, "sites": [["C", "2i", 0.0054, 0.278, 0.2612], ["C", "2i", 0.0133, 0.1317, 0.336], ["C", "2i", 0.0812, 0.8382, 0.7456], ["C", "2i", 0.168, 0.3894, 0.7673], ["C", "2i", 0.1824, 0.3438, 0.6591], ["C", "2i", 0.1977, 0.3623, 0.3508], ["C", "2i", 0.1971, 0.2165, 0.4266], ["C", "2i", 0.2885, 0.3615, 0.9309], ["C", "2i", 0.2976, 0.3191, 0.8251], ["C", "2i", 0.291, 0.332, 0.433], ["C", "2i", 0.3057, 0.2353, 0.6066], ["C", "2i", 0.4023, 0.2953, 0.9853], ["C", "2i", 0.4263, 0.2087, 0.7738], ["C", "2i", 0.4507, 0.1644, 0.6632], ["C", "2i", 0.4628, 0.8583, 0.1713], ["C", "2i", 0.4758, 0.8151, 0.0659], ["H", "2i", 0.0564, 0.9579, 0.6685], ["H", "2i", 0.0512, 0.6114, 0.8058], ["H", "2i", 0.0731, 0.3944, 0.6183], ["H", "2i", 0.1913, 0.4468, 0.9702], ["H", "2i", 0.2282, 0.9031, 0.8154], ["H", "2i", 0.2809, 0.4507, 0.3537], ["H", "2i", 0.3661, 0.0934, 0.4815], ["H", "2i", 0.3632, 0.943, 0.2127], ["H", "2i", 0.3948, 0.3293, 0.0677], ["H", "2i", 0.3846, 0.8653, 0.0223], ["H", "2i", 0.4512, 0.3968, 0.5004], ["O", "2i", 0.0348, 0.4839, 0.8151], ["O", "2i", 0.0996, 0.6975, 0.8196], ["O", "2i", 0.4159, 0.9279, 0.3845], ["N", "2i", 0.2992, 0.1783, 0.5047]], "relaxed_in": "r²SCAN+rVV10", "starting_structure": "a measured one from the Crystallography Open Database"}, "ground_state": {"method": "r²SCAN+rVV10", "program": "dft", "energy_above_hull_meV_per_atom": 216, "band_gap_eV": 0.93, "magnetic_order": "none"}, "notes_on_the_results": {"notes": ["Spin–orbit coupling doesn't change the gap in r²SCAN on this structure, and so is taken not to change HSE06's.", "The remaining notes are on the crystal's structure and ground state.", "Its volume ends 8% smaller than in the measured structure from which it began. The calculation leaves out thermal and zero-point expansion."]}, "run_times": {"this_property": ["HSE06 single point with band energies (62 atoms, 24 k-points, bands at 4 k-points): 63 s on 32 vCPUs (Intel Xeon).", "r²SCAN single point, 2 runs (62 atoms): 16 s (84 k-points) and 20 s (20 k-points) on 16 vCPUs.", "r²SCAN single point with band energies, 2 runs (62 atoms, 48 k-points): 32 s (bands at 132 k-points) and 36 s (bands at 7 k-points) on 16 vCPUs (Intel Xeon).", "r²SCAN+SOC single point with band energies (62 atoms, 32 k-points, with a search for the band edges over many further k-points): 90 s on 16 vCPUs (Intel Xeon).", "Together these used 85 vCPU-minutes.", "Of these, the runs added for a study of the band edges with spin–orbit coupling (methods run: r²SCAN, r²SCAN+SOC) used 52 vCPU-minutes.", "A calculation may also rest on runs that weren't added for it."]}}